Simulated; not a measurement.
{"formula": "KLaSiS4", "space_group": "P2_1/m", "property": "dielectric response", "method": {"name": "r²SCAN perturbation theory for the field, and r²SCAN+rVV10 finite displacements for the vibrations, at 0 K", "program": "dft", "known_error": "In our tests against measurements, in r²SCAN, electronic permittivities of main-group and closed-shell compounds were typically 4% too high (65 crystals)."}, "notes": ["The indices and the reflectance, at normal incidence, hold well below the gap and above the vibrations, and the polarisability is by Clausius and Mossotti's relation. A single permittivity is a mean over directions, and the single index and the reflectance follow from the mean electronic permittivity. The principal indices are listed lowest first, and the birefringence is their spread.", "Tensors have x along a and y in the plane of a and b, and a Born tensor is that of the atom at its site's listed position, with a row for each direction of the field. An element's sites are numbered in the structure's order.", "The listed frequencies are harmonic, at Γ and transverse, with each degenerate set given once, and a negative one is imaginary. Stability away from Γ wasn't calculated.", "The remaining notes are on the crystal's structure and ground state.", "The gap in r²SCAN+rVV10 is typically 20 to 30% too narrow, by our tests."], "caution": "Some of these results are doubtful; see the notes after them.", "values": {"static_permittivity": null, "electronic_permittivity": 4.42, "ionic_permittivity": null, "refractive_index": 2.1, "principal_refractive_indices": [1.945, 2.156, 2.196], "birefringence": 0.251, "reflectance_below_the_gap": 0.126, "electronic_polarisability_Å3_per_formula_unit": 22.5, "static_permittivity_tensor": null, "electronic_permittivity_tensor": [[4.82, 0, -0.05], [0, 4.65, 0], [-0.05, 0, 3.78]], "born_charges_e": [{"site": "K", "mean": 1.34, "tensor": [[1.15, 0, -0.02], [0, 1.18, 0], [-0.08, 0, 1.69]]}, {"site": "La", "mean": 3.58, "tensor": [[4.55, 0, -0.04], [0, 3.79, 0], [0.17, 0, 2.4]]}, {"site": "Si", "mean": 2.3, "tensor": [[2.96, 0, -0.01], [0, 2.35, 0], [-0.41, 0, 1.58]]}, {"site": "S1", "mean": -1.88, "tensor": [[-2.3, 0, -0.19], [0, -1.87, 0], [-0.17, 0, -1.47]]}, {"site": "S2", "mean": -1.76, "tensor": [[-2.48, 0, 0.1], [0, -1.05, 0], [0.32, 0, -1.76]]}, {"site": "S3", "mean": -1.79, "tensor": [[-1.94, -0.04, 0.08], [-0.05, -2.2, 0.21], [0.08, 0.11, -1.22]]}], "infrared_active_frequencies_cm-1": [-35, 82, 84, 117, 134, 154, 161, 161, 179, 191, 225, 252, 269, 295, 406, 517, 527, 566], "permittivity_that_each_adds": null, "other_optical_frequencies_cm-1": [61, 75, 84, 88, 93, 112, 119, 129, 143, 155, 162, 184, 210, 229, 237, 271, 291, 405, 518, 519, 565], "highest_polar_longitudinal_frequency_cm-1": 596}, "structure": {"cell": {"a": 6.564, "b": 6.571, "c": 8.604, "beta": 107.51}, "sites": [["K", "2e", 0.2218, 0.25, 0.4326], ["La", "2e", 0.267, 0.25, 0.9476], ["Si", "2e", 0.7103, 0.25, 0.8092], ["S", "2e", 0.8898, 0.25, 0.0619], ["S", "2e", 0.906, 0.25, 0.6564], ["S", "4f", 0.5002, 0.0024, 0.2317]], "relaxed_in": "r²SCAN+rVV10", "starting_structure": "a calculated one from the Materials Project"}, "ground_state": {"method": "r²SCAN+rVV10", "program": "dft", "energy_above_hull_meV_per_atom": 0, "magnetic_order": "none"}, "notes_on_the_results": {"notes": ["The static permittivity is too unsure to count as a result. A vibration at Γ is imaginary, at 35i cm⁻¹, so in r²SCAN+rVV10 the crystal would distort, unless zero-point motion or heat holds it. The ions' response holds only at a minimum. Moving the atoms along the vibration at 35i cm⁻¹ would lower the space group to P2_1. From the electrons and the real vibrations alone, the static permittivity would be 7.85 along b, and from 6.54 to 10.7 in the plane of a and c, with a mean of 8.35. That leaves out a polar vibration that came out imaginary or at zero, so a real crystal's value may be far higher for a field along that vibration's dipole.", "The lowest optical vibration's kinetic energy is 71% S and 26% La, and the highest one's 67% Si and 33% S.", "By site, the lowest vibration's kinetic energy is 53% S1, 26% La and 14% S3.", "The structure's symmetry forbids piezoelectricity."]}, "run_times": {"this_property": ["r²SCAN+rVV10 finite-difference Γ-point phonons with their ground state (14 atoms, 24 k-points): 62 s on 16 vCPUs (AMD EPYC).", "r²SCAN DFPT permittivity and Born charges with their ground state (14 atoms, 24 k-points, further k-points of its own for the field's response): 20 s on 16 vCPUs (AMD EPYC).", "Together these used 22 vCPU-minutes."]}}